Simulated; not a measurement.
{"formula": "K2PuCl4F2", "space_group": "P-1", "property": "electric field gradients and quadrupole couplings", "method": {"name": "r²SCAN+U (U = 1 eV on Pu)", "program": "dft", "known_error": "In our tests on 74 crystals, none a known magnet or with a U, 83 quadrupole couplings lay typically 10% from the measured ones, but small ones can be far off, and in four salts with nearly degenerate d orbitals Fe's Mössbauer splittings were mostly 1.6 to 3 times too large."}, "notes": ["The gradients are for atoms at rest. Vzz is the tensor's principal value of largest size. A coupling is the size of eQVzz/h, for the isotope's tabulated quadrupole moment Q (Stone, IAEA, INDC(NDS)-0833, 2021). A site's number counts its element's sites in the structure's order.", "Spin–orbit coupling is left out, which can move the gradients at and beside Pu. In our tests it moved some heavy elements' by next to nothing, and Bi's in Bi₂Se₃ by over half.", "The gradients are those of the magnetic state, whose order, uneven filling of the orbitals or slight distortion can give a site a gradient or an asymmetry that the structure's symmetry forbids. Where it makes a site's atoms differ, the largest is given. An NQR line leaves out the hyperfine field of that order, which would split it.", "The remaining notes are on the crystal's structure and ground state.", "r²SCAN+U can choose the wrong magnetic order, or give one to a crystal that really has none."], "caution": "Some of these results are doubtful; see the notes after them.", "structure": {"cell": {"a": 5.815, "b": 6.589, "c": 6.648, "alpha": 68.55, "beta": 86.16, "gamma": 77.94}, "sites": [["K", "2i", 0.3661, 0.3808, 0.2852], ["Pu", "1a", 0, 0, 0], ["Cl", "2i", 0.1735, 0.3588, 0.784], ["Cl", "2i", 0.2461, 0.9132, 0.3495], ["F", "2i", 0.2801, 0.7713, 0.9339]], "relaxed_in": "r²SCAN+U (U = 1 eV on Pu)", "starting_structure": "a calculated one, made by putting other elements into a structure from the Materials Project or the Crystallography Open Database and relaxing it with the learned potential PET-OMat"}, "values": {"sites": {"K": {"Vzz_1e21_V_per_m2": 1.05, "asymmetry": 0.88, "isotope": "39K", "quadrupole_coupling_size_MHz": 1.53, "highest_NQR_line_MHz": 0.856}, "Pu": {"Vzz_1e21_V_per_m2": null}, "Cl1": {"Vzz_1e21_V_per_m2": 5.5, "asymmetry": 0.3, "Vzz_axis": "towards a neighbouring Pu", "isotope": "35Cl", "quadrupole_coupling_size_MHz": 10.9, "highest_NQR_line_MHz": 5.51}, "Cl2": {"Vzz_1e21_V_per_m2": 6.08, "asymmetry": 0.74, "Vzz_axis": "towards a neighbouring Pu", "isotope": "35Cl", "quadrupole_coupling_size_MHz": 12.0, "highest_NQR_line_MHz": 6.53}, "F": {"Vzz_1e21_V_per_m2": 4.92, "asymmetry": 0.31}}}, "ground_state": {"method": "r²SCAN+U", "program": "dft", "energy_above_hull_meV_per_atom": 30, "magnetic_order": "ferromagnetic", "kind_of_order_is_decided_in_this_method": false}, "notes_on_the_results": {"notes": ["In 10²¹ V/m², Vzz comes out as −58.5 (asymmetry 0.07) at Pu. That isn't given as a value, since the f shell may be partly filled, and this calculation can't be relied on for which of its orbitals are filled.", "By Löwdin's projections, Cl1's p orbital along the axis of Vzz holds 1.76 electrons, and the two across it 1.87 each on average; Cl2's p orbital along the axis of Vzz holds 1.76 electrons, and the two across it 1.87 each on average. These counts move charge from anions to cations, so they compare only between sites with like neighbours, and to about 0.03 electron. In our tests an imbalance of under 0.2 electron followed the gradient poorly.", "Where the asymmetry is near 1, Vzz's sign and axis say little.", "The remaining notes are on the crystal's structure and ground state.", "The crystal's relaxation moved far from the starting structure.", "The crystal's relaxation began in space group C2/m with 9 atoms in the primitive cell, and didn't keep that symmetry.", "The ground state's moments on plutonium are the spins alone, without the orbital moments that spin–orbit coupling brings. The real moments on plutonium, and their order, may be quite different, or they may vanish.", "The magnetic order is undecided, since the lowest states are too close to rank with confidence.", "The gap depends on the order: in r²SCAN+U and on the same k-points, another state, with opposed spins and no net moment, has a gap that is 0.06 eV wider.", "The electrons with a U may settle in several states, and this is the lowest that a search found in this cell. An order of f orbitals can distort a crystal far more here than it really does."]}, "run_times": {"this_property": ["r²SCAN+U single point with electric field gradients (9 atoms, 200 k-points, spin-polarised): 35 s on 16 vCPUs (Intel Xeon).", "r²SCAN+U single point (9 atoms, 200 k-points, spin-polarised): 22 s on 16 vCPUs (AMD EPYC).", "Together these used 15 vCPU-minutes."]}}